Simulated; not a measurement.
{"formula": "C9H14N4NiS4", "space_group": "P-1", "property": "effective masses", "method": {"name": "r²SCAN+rVV10 without spin–orbit coupling or phonons, as the bare bands' conductivity masses, averaged over each edge's carriers at 300 K", "program": "The DFT code and BoltzTraP2 26.3.1"}, "notes": ["A carrier's mass is the harmonic mean over directions.", "The distance to the next band is the least at one k-point, among the states within 0.1 eV of the edge.", "Values are capped at 50 mₑ. A heavier mass is only rough, and the interpolation's noise can make it far too light.", "Coordinates of k are in the reciprocal axes of the conventional cell.", "The remaining notes are on the crystal's structure and ground state.", "In a crystal of molecules, the gap in r²SCAN+rVV10 was typically 35 to 45% narrower than by G₀W₀ in our tests."], "caution": "Some of these results are doubtful; see the notes after them.", "values": {"electron_mass_mₑ": 10, "electron_masses_by_direction_mₑ": {"at 5° from b": 3.9, "at 15° from the normal to the bc plane": 46, "at 18° from [10−1]": "over 50"}, "electron_density_of_states_mass_mₑ": 9.9, "effective_density_of_conduction_states_at_300_K_per_cm3": 7.8e+20, "conduction_bottom_at": "zone-boundary point k = (0, 0.5, −0.5)", "distance_to_the_next_conduction_band_eV": 0.01, "hole_mass_mₑ": 7.4, "hole_masses_by_direction_mₑ": {"along a": 2.7, "at 14° from the normal to the ab plane": 43, "at 4° from the normal to the ac plane": "over 50"}, "hole_density_of_states_mass_mₑ": 8.0, "effective_density_of_valence_states_at_300_K_per_cm3": 5.7e+20, "valence_top_at": "zone-boundary point k = (0.5, 0, −0.5)", "distance_to_the_next_valence_band_eV": 0.09}, "structure": {"cell": {"a": 7.554, "b": 8.694, "c": 11.064, "alpha": 105.37, "beta": 103.74, "gamma": 96.82}, "sites": [["Ni", "2i", 0.1689, 0.386, 0.4227], ["C", "2i", 0.0207, 0.7289, 0.2263], ["C", "2i", 0.0887, 0.7425, 0.8326], ["C", "2i", 0.1042, 0.6544, 0.3275], ["C", "2i", 0.2267, 0.7691, 0.4517], ["C", "2i", 0.2427, 0.0634, 0.9803], ["C", "2i", 0.3274, 0.7196, 0.5629], ["C", "2i", 0.3444, 0.4735, 0.0845], ["C", "2i", 0.4066, 0.3971, 0.6706], ["C", "2i", 0.4444, 0.855, 0.6787], ["N", "2i", 0.0591, 0.5866, 0.8124], ["N", "2i", 0.0665, 0.4988, 0.3084], ["N", "2i", 0.3147, 0.5686, 0.5604], ["N", "2i", 0.4225, 0.5479, 0.6743], ["H", "2i", 0.0395, 0.6666, 0.1321], ["H", "2i", 0.0827, 0.8573, 0.2547], ["H", "2i", 0.1026, 0.0885, 0.9687], ["H", "2i", 0.129, 0.2832, 0.7867], ["H", "2i", 0.1423, 0.855, 0.4899], ["H", "2i", 0.2482, 0.4151, 0.1257], ["H", "2i", 0.2678, 0.5034, -0.0005], ["H", "2i", 0.2987, 0.0891, 0.904], ["H", "2i", 0.332, 0.1386, 0.0756], ["H", "2i", 0.3304, 0.8469, 0.4277], ["H", "2i", 0.4028, 0.8492, 0.7656], ["H", "2i", 0.4304, 0.9721, 0.6629], ["H", "2i", 0.41, 0.1571, 0.3033], ["H", "2i", 0.4396, 0.3949, 0.0576], ["S", "2i", 0.0173, 0.1661, 0.2778], ["S", "2i", 0.2463, 0.8573, 0.9822], ["S", "2i", 0.2678, 0.2372, 0.5394], ["S", "2i", 0.4734, 0.6634, 0.2009]], "relaxed_in": "r²SCAN+rVV10", "starting_structure": "a measured one from the Crystallography Open Database"}, "ground_state": {"method": "r²SCAN+rVV10", "program": "dft", "energy_above_hull_meV_per_atom": 224, "magnetic_order": "none"}, "notes_on_the_results": {"notes": ["Electrons, whose edge lies at the zone-boundary point k = (0, 0.5, −0.5): 3.93 mₑ at 5° from b, 45.8 at 15° from the normal to the bc plane and 99 at 18° from [10−1], with a harmonic mean of 10.5. Their density-of-states mass, with all bands and valleys, is 9.88 mₑ. At the edge's own wavevector, the next band lies 0.05 eV higher. Among the states within 0.1 eV of the edge, that vertical distance falls to about 0.01 eV.", "Holes, whose edge lies at the zone-boundary point k = (0.5, 0, −0.5): 2.72 mₑ along a, 43.1 at 14° from the normal to the ab plane and 82 at 4° from the normal to the ac plane, with a harmonic mean of 7.45. Their density-of-states mass, with all bands and valleys, is 8.03 mₑ. At the edge's own wavevector, the next band lies 0.23 eV lower. Among the states within 0.1 eV of the edge, that vertical distance falls to about 0.09 eV.", "HSE06 puts the conduction bottom at Γ, so the electrons' masses may differ from these.", "HSE06 puts the valence top at zone-boundary point k = (0.5, 0, 0), so the holes' masses may differ from these.", "The remaining notes are on the crystal's structure and ground state.", "Its volume ends 5% smaller than in the measured structure from which it began. The calculation leaves out thermal and zero-point expansion."], "on_the_method": {"known_error": "We have no test on crystals of molecules or on bands as narrow as its electrons' and holes', whose masses depend strongly on the functional, and whose real carriers often hop as small polarons."}}, "run_times": {"this_property": ["r²SCAN+rVV10 single point with band energies, 6 runs (64 atoms, 18 k-points): from 7 s (bands at 7 k-points) to 96 s (bands at 320 k-points) on 16 vCPUs, summing to 5.2 min.", "BoltzTraP2, band interpolation and Boltzmann transport (64 atoms, 10 bands, 301 irreducible k-points): 5 s on 4 vCPUs (AMD EPYC).", "Together these used 84 vCPU-minutes."]}}